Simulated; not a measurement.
{"formula": "ZnMnTeSe", "space_group": "R3m", "property": "orbital make-up of the electronic states", "method": {"name": "r²SCAN+rVV10, with Löwdin's projections of the states", "program": "our DFT code", "known_error": "In our tests on 61 crystals, our DFT code and VASP agreed within 0.05 eV on a centre and 1 point on a share nine times in ten, but another choice of orbitals often changes a share by 10 to 60% of itself, and typically moves a centre by 0.1 eV, or by 0.3 for an early metal's d and 0.7 for a metal's p."}, "notes": ["Our DFT code projects the states on free atoms' orbitals, made orthogonal by Löwdin's method, and our own script averages over energy, so counts and shares are approximate.", "A shell's centre is the mean energy of the middle 80% of its filled states, over all its element's atoms, and its marks are the means around their 10% and 90% points. Its count includes its share of the bonds, so a formally empty shell has one too.", "In our tests against measurement (in arXiv:1505.05245 and arXiv:2007.11150), r²SCAN put the d states of Zn and Cd 1.6 to 3.2 eV too high.", "Energies are from the valence-band top, and states are counted down to −12 eV, or −17 for Zn 3d, Te 5s, Te 5p and Se 4p. A shell may have gaps between its marks, so its centre is a mean and needn't be a level. Weight in a distant band can pull a mark far out, and the centre too.", "The shares of the highest filled and the lowest empty state are means over any states that are degenerate with them. Those within 0.3 eV can differ, since a flatter band nearby can outweigh that state.", "The rest of the states lies in shells that aren't named, such as most elements' outer s, or in no orbital, as between the atoms. Most metals' empty p shells aren't projected on, so their neighbours' counts and shares take in part of that weight.", "These states are calculated without spin–orbit coupling, which would split Se 4p and Te 5p.", "The remaining notes are on the crystal's structure and ground state.", "Without a U, the gap in r²SCAN+rVV10 of a compound with moments on an open d shell can be several times too narrow.", "With spin–orbit coupling a gap in r²SCAN+rVV10 is usually too narrow, so it needn't be nearer the real one than the gap without.", "r²SCAN+rVV10 can choose the wrong magnetic order, or give one to a crystal that really has none."], "caution": "The crystal's structure or ground state is in some doubt; see the notes after the results.", "structure": {"cell": {"a": 4.222, "c": 20.557}, "sites": [["Zn", "3a", 0, 0, 0], ["Mn", "3a", 0, 0, 0.4881], ["Te", "3a", 0, 0, 0.6211], ["Se", "3a", 0, 0, 0.1193]], "relaxed_in": "r²SCAN+rVV10", "starting_structure": "a calculated one from the Alexandria database"}, "values": {"filled_shells": {"Zn 3d": {"electrons_per_atom": 10.0, "centre_eV": -6.77, "lower_mark_eV": -6.9, "upper_mark_eV": -6.5}, "Mn 3d": {"electrons_per_atom": 5.3, "centre_eV": -3.02, "lower_mark_eV": -4.1, "upper_mark_eV": -1.3}, "Te 5s": {"electrons_per_atom": 1.9, "centre_eV": -11.03, "lower_mark_eV": -11.4, "upper_mark_eV": -8.1}, "Te 5p": {"electrons_per_atom": 5.1, "centre_eV": -2.3, "lower_mark_eV": -5.0, "upper_mark_eV": -0.7}, "Se 4p": {"electrons_per_atom": 5.1, "centre_eV": -2.95, "lower_mark_eV": -4.6, "upper_mark_eV": -1.0}}, "shares_within_0.3_eV_of_the_valence_band_top_percent": {"Te 5p": 72, "Se 4p": 11, "Mn 3d": 10, "Zn 3d": 3, "the rest": 4}, "shares_within_0.3_eV_of_the_conduction_band_bottom_percent": {"Mn 3d": 73, "Te 5p": 3, "Se 4p": 2, "the rest": 22}, "shares_of_the_highest_filled_state_percent": {"Te 5p": 71, "Se 4p": 12, "Mn 3d": 11, "Zn 3d": 3, "the rest": 3}, "shares_of_the_lowest_empty_state_percent": {"Mn 3d": 54, "Se 4p": 5, "Te 5p": 4, "the rest": 37}}, "ground_state": {"method": "r²SCAN+rVV10", "program": "our DFT code", "energy_above_hull_meV_per_atom": 37, "magnetic_order": "antiferromagnetic"}, "notes_on_the_results": {"notes": ["The remaining notes are on the crystal's structure and ground state.", "A non-collinear magnetic order, of which none was calculated, is likely to be lower.", "In its magnetic order, a distortion strains the crystal by up to 0.3%, which is averaged out in the structure that is given."]}, "run_times": {"this_property": ["Our DFT code, r²SCAN+rVV10 single point with density of states (8 atoms, 144 k-points, 1,568-point k-mesh for the density of states, spin-polarised): 3.1 min on 16 vCPUs (Intel Xeon)."]}}